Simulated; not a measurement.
{"formula": "CuHgPaTe3", "space_group": "P2_1/m", "property": "electric field gradients and quadrupole couplings", "method": {"name": "r²SCAN+rVV10", "program": "dft", "known_error": "These runs use's own PAW data, which differ from the ground state's."}, "notes": ["The gradients are for atoms at rest. Vzz is the tensor's principal value of largest size. A coupling is the size of eQVzz/h, for the isotope's tabulated quadrupole moment Q (Stone, IAEA, INDC(NDS)-0833, 2021). A site's number counts its element's sites in the structure's order.", "Spin–orbit coupling is left out, which can move the gradients at and beside Hg, Pa and Te. In our tests it moved some heavy elements' by next to nothing, and Bi's in Bi₂Se₃ by over half.", "We haven't compared a gradient at Hg with measurement, so the known error doesn't cover it.", "The remaining notes are on the crystal's structure and ground state.", "Few compounds of Pa have been made, so a missing competing phase is likelier than usual.", "The ground state's two gaps alone don't show whether spin–orbit coupling has inverted the bands.", "r²SCAN+rVV10 puts Cu's and Ag's filled d levels too high, so such a compound's gap is typically 0.6 to 1.1 eV too narrow, and can close.", "With spin–orbit coupling a gap in r²SCAN+rVV10 is usually too narrow, unless the bands are inverted, so it needn't be nearer the real one than the gap without."], "caution": "Some of these results are doubtful; see the notes after them.", "structure": {"cell": {"a": 9.818, "b": 4.206, "c": 10.073, "beta": 111.5}, "sites": [["Cu", "2e", 0.0901, 0.25, 0.109], ["Hg", "2e", 0.2178, 0.25, 0.7534], ["Pa", "2e", 0.69, 0.25, 0.665], ["Te", "2e", 0.1116, 0.25, 0.375], ["Te", "2e", 0.5382, 0.25, 0.3369], ["Te", "2e", 0.8026, 0.25, 0.9757]], "relaxed_in": "r²SCAN+rVV10", "starting_structure": "a calculated one from the Alexandria database"}, "values": {"sites": {"Cu": {"Vzz_1e21_V_per_m2": 2.02, "asymmetry": 0.43, "isotope": "63Cu", "quadrupole_coupling_size_MHz": 10.8, "highest_NQR_line_MHz": 5.55}, "Hg": {"Vzz_1e21_V_per_m2": -2.06, "asymmetry": 0.98, "isotope": "201Hg", "quadrupole_coupling_size_MHz": 19.3, "highest_NQR_line_MHz": 11.1}, "Pa": {"Vzz_1e21_V_per_m2": null}, "Te1": {"Vzz_1e21_V_per_m2": 20.5, "asymmetry": 0.31}, "Te2": {"Vzz_1e21_V_per_m2": 5.52, "asymmetry": 0.05}, "Te3": {"Vzz_1e21_V_per_m2": -19.8, "asymmetry": 0.42}}}, "ground_state": {"method": "r²SCAN+rVV10", "program": "dft", "energy_above_hull_meV_per_atom": 76, "magnetic_order": "none"}, "notes_on_the_results": {"notes": ["In 10²¹ V/m², Vzz comes out as +10.3 (asymmetry 0.58) at Pa. That isn't given as a value, since the f shell may be partly filled, and this calculation can't be relied on for which of its orbitals are filled.", "Where the asymmetry is near 1, Vzz's sign and axis say little."]}, "run_times": {"this_property": ["r²SCAN+rVV10 single point with electric field gradients (12 atoms, 100 k-points): 2.8 min on 4 vCPUs (Intel Xeon)."]}}